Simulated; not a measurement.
{"what": "The passage of one Ir atom through monolayer InSe with one Se vacancy in the upper face.", "series": ["Metals through monolayer InSe with one Se vacancy in the upper face (the metal changes)", "Ir through openings in monolayer InSe (the opening changes)", "Ir through sheets with one chalcogen vacancy in the upper face (the sheet changes)"], "method": "Plane-wave PAW DFT in our DFT code, with a smooth cutoff about 570 eV, Gaussian smearing of 0.01 eV, a dipole correction and a search for lower electronic states at each minimum and top. Structures, and every value that names no other method, are from r²SCAN+rVV10 on Γ alone, at its own lattice constant. The values of HSE06+rVV10, rev-vdW-DF2, RPBE are single points at those structures, and not their own minima or saddles. HSE06's rVV10 has our DFT code's own fitted damping. RPBE has no dispersion. Each value under energies includes the change that r²SCAN+rVV10 gave on a Γ-centred 3×3 k-mesh. The periodic cell is neutral, with one guest, and the sheet free-standing, with no substrate, metal film or field. Energies are static, with no zero-point or thermal terms, and with collinear spin and no spin–orbit coupling.", "search": "The learned potential PET-MAD-S 1.6 proposed the structures: it dropped the atom on up to ten spots of each face (or of one, where they're alike) and put it at 16 random places in the sheet, all within 2.9 Å of the defect's middle, and relaxed 4 ways through, of which 1 had its minima relaxed in DFT. The minima and tops given here were then relaxed in r²SCAN+rVV10, with every atom free and the cell fixed, the tops by a climbing elastic band. The atom was also dropped into the widest channel, and straight over the potential's best landing, in r²SCAN+rVV10 itself. The path is the lowest over all those hops, which may be joined through copies by symmetry. Hops that looked far lower than the highest weren't climbed. No path was tried on which the atom stays behind in place of one of the sheet's, so a lower route may exist.", "lab_check": "The barriers are unchecked, as we found no measured one for a metal's passage through a known opening. Against related measurements, mostly on supported sheets or bulk crystals, r²SCAN+rVV10 missed two of our marks. Taking a top under the free atom's energy plus 0.3 eV as passable, it gave 4 of 5 reported outcomes (3 of them inferred with DFT's help), but not the only one that was blocked, Au at bilayer silica. For K on graphene it gave a binding 46% (0.46 eV) stronger, and a height just over 7% lower, than those on graphite, against marks of 25% and 7%. It met our marks on 6 bond lengths in graphene's holes (1.2% off on average; 4 are EXAFS fits of N-doped carbon powders) and on adatoms' sites and magnetism (5 of 6 right, but not Co's site).", "known_errors": "The search can miss a lower path or minimum. A second one, with other random starts and twice the effort, moved 5 of 58 random cases' barriers by over 0.1 eV: one down by 0.4 eV (53%), and four up by 8 to 14%. Another learned potential led DFT to a barrier over 0.1 eV lower in 2 of 27 (by 4 to 5%), and to such a deeper minimum in 1 of 28 (by 7% of its binding). Cells about twice as large moved 10 barriers by 0.05 eV on average (1.5% of their mean, but 45% of the smallest), and their binding energies by up to 7%, though the cases that depend most on the k-mesh weren't among them. In 4 cases VASP, on the same structures, differed by up to 0.02 eV in the barrier (at most 8%) and up to 0.13 eV in the binding energy (29% of that one).", "definitions": "A minimum counts if the guest has pulled none of the sheet's atoms from its place and lies within 3.7 Å of the defect's axis, or else only where no other was found. A landing is the lowest such one that an atom dropped from that side relaxed into, which can lie within the sheet, or at which the proposed paths stopped at over 3.2 Å from the middle on that side, if the way from there has the same top. A barrier is the path's top over that landing, so it leaves out the energy to get away again afterwards. The binding energy is the free atom's and the empty sheet's, less that of the deepest minimum that counts, which needn't lie on the path. A height is over the sheet's middle plane, as that lies about the atom. The solid metal is fcc Ir. An atom is out of its place if it has lost over half of its bonds or, except at a landing, if the guest has taken its site. Such exchanges weren't searched for, and can lie much deeper.", "empty_sheet": {"cell": "In32Se31", "unstrained_lattice_constant_A": 4.007, "faces_are_alike": false, "widest_straight_channel_radius_to_the_nuclei_A": 2.16, "cell_moment_muB": {"r²SCAN+rVV10": 0.0, "HSE06+rVV10": 0.0, "rev-vdW-DF2": 0.0, "RPBE": 0.0}, "highest_filled_and_lowest_empty_level_from_the_upper_vacuum_eV": {"r²SCAN+rVV10": [-5.92, -4.2], "HSE06+rVV10": [-6.11, -4.07]}, "about": "This is the lowest form that was found from starts near the plain cut. One whose atoms have hopped to other sites could be lower.", "largest_move_as_the_opening_relaxed_A": 0.35}, "free_atom_moment_muB": {"r²SCAN+rVV10": 3.0, "HSE06+rVV10": 3.0, "rev-vdW-DF2": 3.0, "RPBE": 3.0}, "outcome": "A trap lies on the path, out of which the atom has to climb about 3.4 eV in r²SCAN+rVV10, more than the barrier from above. On the way from below the atom meets a trap, out of which it has to climb about 2.6 eV in r²SCAN+rVV10, more than the barrier from that side.", "energies": {"barrier_from_above_eV": {"r²SCAN+rVV10": 1.46, "HSE06+rVV10": 1.32, "rev-vdW-DF2": 1.02, "RPBE": 1.12}, "barrier_from_below_eV": {"r²SCAN+rVV10": 0.54, "HSE06+rVV10": 0.45, "rev-vdW-DF2": 0.5, "RPBE": 0.65}, "binding_energy_eV": {"r²SCAN+rVV10": 7.22, "HSE06+rVV10": 7.1, "rev-vdW-DF2": 7.13, "RPBE": 6.22}, "top_over_the_free_atom_eV": {"r²SCAN+rVV10": -3.7, "HSE06+rVV10": -3.6, "rev-vdW-DF2": -4.07, "RPBE": -2.96}, "top_over_the_deepest_minimum_eV": {"r²SCAN+rVV10": 3.51, "HSE06+rVV10": 3.5, "rev-vdW-DF2": 3.06, "RPBE": 3.26}, "deepest_minimum_over_the_solid_metal_eV": {"r²SCAN+rVV10": 0.37}, "top_over_the_solid_metal_eV": {"r²SCAN+rVV10": 3.88}}, "landing_from_above": {"nearest_neighbours_A": {"In": [2.59, 2.59, 2.59]}, "guest_hirshfeld_moment_muB": 0.9, "guest_bader_charge_e": -0.61, "largest_move_of_a_sheet_atom_A": 0.32, "cell_moment_muB": {"r²SCAN+rVV10": 1.0, "HSE06+rVV10": 1.0, "rev-vdW-DF2": 1.0, "RPBE": 1.0}, "highest_filled_and_lowest_empty_level_from_the_upper_vacuum_eV": {"r²SCAN+rVV10": [-6.2, -5.35], "HSE06+rVV10": [-6.44, -4.79]}}, "landing_from_below": {"nearest_neighbours_A": {"Se": [2.31, 2.43], "In": [2.53, 2.64]}, "guest_hirshfeld_moment_muB": 0.5, "guest_bader_charge_e": -0.37, "sheet_bonds_opened": ["In–Se from 2.65 to 3.53 Å", "In–Se from 2.65 to 3.38 Å"], "largest_move_of_a_sheet_atom_A": 0.71, "cell_moment_muB": {"r²SCAN+rVV10": 1.0, "HSE06+rVV10": 1.0, "rev-vdW-DF2": 1.0, "RPBE": 1.0}, "highest_filled_and_lowest_empty_level_from_the_upper_vacuum_eV": {"r²SCAN+rVV10": [-5.76, -4.81], "HSE06+rVV10": [-6.06, -4.51]}}, "top_of_the_path": {"nearest_neighbours_A": {"Se": [2.48, 2.57, 2.76], "In": [2.52, 2.62, 2.69]}, "guest_hirshfeld_moment_muB": 0.48, "guest_bader_charge_e": -0.38, "sheet_bonds_opened": ["In–Se from 2.65 to 3.28 Å"], "largest_move_of_a_sheet_atom_A": 0.45, "cell_moment_muB": {"r²SCAN+rVV10": 1.0, "HSE06+rVV10": 1.0, "rev-vdW-DF2": 1.0, "RPBE": 1.0}, "highest_filled_and_lowest_empty_level_from_the_upper_vacuum_eV": {"r²SCAN+rVV10": [-5.51, -4.91], "HSE06+rVV10": [-5.76, -4.7]}, "energy_of_bending_the_sheet_alone_eV": 1.33}, "structures": {"about": "Cartesian positions in Å, from r²SCAN+rVV10, of the guest and of 24 of the sheet's atoms about its way.", "cell": [[16.03, 0.0, 0.0], [-8.015, 13.882, 0.0], [0.0, 0.0, 19.0]], "empty": ["In -1.70 0.98 1.35", "In -1.94 1.12 -1.46", "Se 0.00 0.00 -2.88", "Se -1.94 3.34 2.62", "Se -2.00 3.47 -2.66", "In 1.97 -5.74 1.42", "In 0.00 -1.97 1.35", "In 0.00 -2.24 -1.46", "Se 1.92 -3.35 2.62", "Se 2.01 -3.47 -2.66", "In 1.70 0.98 1.35", "In 1.94 1.12 -1.46", "Se 3.86 0.01 2.62", "Se 4.01 0.00 -2.66", "Se 1.94 3.34 2.62", "Se 2.00 3.47 -2.66", "In 4.00 -2.31 1.38", "In 4.02 -2.32 -1.40", "Se -3.86 0.01 2.62", "Se -4.01 0.00 -2.66", "In -4.00 -2.31 1.38", "In -4.02 -2.32 -1.40", "Se -1.92 -3.35 2.62", "Se -2.01 -3.47 -2.66"], "landing_from_above": ["Ir 0.00 0.00 2.59", "In -1.98 1.14 1.37", "In -2.01 1.16 -1.42", "Se 0.00 0.00 -2.68", "Se -2.00 3.46 2.67", "Se -2.00 3.48 -2.68", "In 2.00 -5.78 1.40", "In 0.00 -2.29 1.37", "In 0.00 -2.32 -1.42", "Se 2.00 -3.46 2.67", "Se 2.01 -3.48 -2.68", "In 1.98 1.14 1.37", "In 2.01 1.16 -1.42", "Se 4.00 0.00 2.67", "Se 4.02 -0.01 -2.68", "Se 2.00 3.46 2.67", "Se 2.00 3.48 -2.68", "In 4.00 -2.31 1.40", "In 4.01 -2.31 -1.39", "Se -4.00 0.00 2.67", "Se -4.02 -0.01 -2.68", "In -4.00 -2.31 1.40", "In -4.01 -2.31 -1.39", "Se -2.00 -3.46 2.67", "Se -2.02 -3.48 -2.68"], "landing_from_below": ["Ir 1.30 -1.30 -2.81", "In -1.65 0.87 1.30", "In -1.89 1.09 -1.54", "Se -0.26 0.27 -3.48", "Se -1.93 3.26 2.55", "Se -2.05 3.51 -2.64", "In 1.94 -5.64 1.41", "In -0.15 -1.89 1.67", "In -0.26 -2.34 -1.11", "Se 1.92 -3.28 2.66", "Se 2.23 -3.53 -3.06", "In 1.92 1.09 1.26", "In 2.01 0.92 -1.57", "Se 3.95 0.02 2.60", "Se 4.26 0.06 -2.74", "Se 1.96 3.35 2.65", "Se 1.99 3.36 -2.63", "In 3.96 -2.28 1.30", "In 3.99 -2.26 -1.50", "Se -3.85 0.00 2.59", "Se -4.02 -0.05 -2.63", "In -4.04 -2.37 1.45", "In -4.05 -2.37 -1.34", "Se -2.04 -3.43 2.81", "Se -2.06 -3.53 -2.64"], "top_of_the_path": ["Ir 1.86 -1.27 -1.73", "In -1.65 0.97 1.31", "In -1.86 1.09 -1.50", "Se 0.04 0.02 -2.99", "Se -1.94 3.32 2.60", "Se -1.99 3.47 -2.66", "In 1.95 -5.71 1.37", "In -0.22 -1.97 1.59", "In -0.38 -2.30 -1.23", "Se 1.88 -3.33 2.59", "Se 2.22 -3.45 -2.86", "In 1.59 0.97 1.35", "In 1.99 1.34 -1.50", "Se 3.82 0.03 2.54", "Se 4.06 -0.03 -2.84", "Se 1.96 3.36 2.63", "Se 2.03 3.59 -2.71", "In 3.96 -2.29 1.33", "In 4.29 -2.39 -1.45", "Se -3.82 0.01 2.60", "Se -3.99 -0.04 -2.62", "In -4.00 -2.37 1.48", "In -4.03 -2.34 -1.31", "Se -2.06 -3.49 2.87", "Se -2.08 -3.53 -2.68"]}, "run_times": ["relaxation with r²SCAN+rVV10 in our DFT code (4 atoms): 9 s on 8 vCPUs (AMD EPYC).", "starting structures, relaxed by the learned potential PET-MAD-S 1.6 (63 atoms): 28 s on 4 vCPUs (AMD EPYC).", "r²SCAN+rVV10 relaxations in our DFT code, with searches for lower electronic states, 25 runs (63 to 64 atoms): 47 to 600 s each on 16 vCPUs (AMD EPYC).", "a search for resting places and paths, by the learned potential PET-MAD-S 1.6 (64 atoms): 519 s on 8 vCPUs (AMD EPYC).", "r²SCAN+rVV10 climbing elastic band in our DFT code, with a search for lower electronic states at its top, 2 runs (64 atoms): 1,534 to 3,422 s each on 16 vCPUs (AMD EPYC).", "single points in our DFT code, with searches for lower electronic states, by r²SCAN+rVV10, rev-vdW-DF2, RPBE, 6 runs (1 to 64 atoms): 139 to 704 s each on 16 vCPUs (AMD EPYC).", "HSE06+rVV10 single point in our DFT code, started from r²SCAN+rVV10's, with searches for lower electronic states, 5 runs (1 to 64 atoms): 27 to 45 s each on one H200.", "HSE06+rVV10 single point in our DFT code, started from r²SCAN+rVV10's, with searches for lower electronic states (64 atoms): 1,054 s on 16 vCPUs (Intel Xeon).", "single points in our DFT code, with searches for lower electronic states, by r²SCAN+rVV10 (63 atoms): 66 s on 16 vCPUs (AMD EPYC).", "r²SCAN+rVV10 relaxation of the solid metal in our DFT code (1 atoms): 9 s on 8 vCPUs (AMD EPYC)."]}